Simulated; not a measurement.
{"formula": "TiNb2Te2Se4", "space_group": "Cm", "property": "band gap", "method": {"name": "HSE06, without phonons or spin–orbit coupling", "program": "dft", "known_error": "In our tests HSE06 left no gap in two magnets that are measured to have one of about 1 eV or more."}, "notes": ["The calculation keeps the crystal's symmetry, so it could miss a gap that needs orbitals or charges to order, or atoms to pair.", "Spin–orbit coupling, which is left out, can open a gap in a partly filled 4d or 5d shell.", "An atomic sphere holds only a third to three quarters of a 4d or 5d ion's spin.", "The remaining notes are on the crystal's structure and ground state.", "r²SCAN+rVV10 can give a metal moments that are too large, or that the real one lacks, and can choose the wrong order."], "values": {"band_gap_eV": 0.0, "sizes_of_the_largest_moments_within_atomic_spheres_μB": {"Nb": 0.63}}, "structure": {"cell": {"a": 6.148, "b": 3.535, "c": 20.114, "beta": 95.86}, "sites": [["Ti", "2a", 0, 0, 0], ["Nb", "2a", 0.2142, 0, 0.6619], ["Nb", "2a", 0.4415, 0, 0.3408], ["Te", "2a", 0.2966, 0, 0.9085], ["Te", "2a", 0.3577, 0, 0.0918], ["Se", "2a", 0.081, 0, 0.2582], ["Se", "2a", 0.1358, 0, 0.4229], ["Se", "2a", 0.5198, 0, 0.5798], ["Se", "2a", 0.5746, 0, 0.7444]], "relaxed_in": "r²SCAN+rVV10", "starting_structure": "a calculated one from the Alexandria database"}, "ground_state": {"method": "r²SCAN+rVV10", "program": "dft", "energy_above_hull_meV_per_atom": 100, "band_gap_eV": 0.0, "band_gap_with_spin_orbit_eV": 0.0, "magnetic_order": "ferromagnetic"}, "notes_on_the_results": {"notes": ["It isn't counted as a half-metal in HSE06: the majority spin has a gap of 0.08 eV, but the Fermi level lies at or beyond its lower edge.", "The remaining notes are on the crystal's structure and ground state.", "The crystal's structure is within 0.1 Å of space group R3m.", "The crystal's relaxation began in space group P3m1 with 9 atoms in the primitive cell, and didn't keep that symmetry."]}, "run_times": {"this_property": ["HSE06 single point with band energies, 2 runs (9 atoms, 100 k-points, bands at 7 k-points, spin-polarised): 1.8 to 2.5 min each on 16 vCPUs (AMD EPYC).", "PBEsol+U single point, 6 runs (9 atoms, 16 k-points, spin-polarised): 10 to 20 s each on 4 vCPUs, summing to 93 s.", "PBEsol+U search for the lowest filling of the orbitals (9 atoms, 16 k-points, spin-polarised, light settings): 1.8 min on 4 vCPUs (Intel Xeon).", "Together these used 82 vCPU-minutes."]}}